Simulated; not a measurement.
{"formula": "GdTa3O9", "space_group": "C2/m", "property": "lattice thermal conductivity", "of": {"temperature_K": 300}, "method": {"name": "the phonons' Boltzmann equation with three-phonon, four-phonon and isotope scattering but none by spins, and wave-like tunnelling between branches, on forces from r²SCAN", "program": "The DFT code, phono3py 4.13 and FourPhonon 1.3, with our own scripts for the force constants", "known_error": "In our test of r²SCAN near 300 K on 44 crystals that are bonded in three dimensions, it lay typically 13% above single crystals' measured values and 50% above polycrystals', and one in ten was off by a factor of 2. None of those was a metal or a magnet, or held hydrogen."}, "notes": ["The crystal is taken as perfectly ordered, and any mixing of its elements on one kind of site, as in a solid solution, would usually lower the conductivity, and greatly if their masses differ widely.", "The conductivity is a mean over directions, for the perfect lattice as it is at 0 K, whether or not that survives to this temperature.", "The force constants were fitted to the forces in 70 randomly displaced supercells, with Born charges found by perturbation theory with PBEsol, on the crystal as relaxed in that.", "The forces are those of the antiferromagnetic state that was calculated, at 0 K. Heat that the spins carry is left out, and so is their scattering of phonons. That scattering would lower the lattice's part, above all where the spins are disordered. In our test at 300 K, MnF₂, MnO and MnTe, and NiO and Fe₂O₃ with a U, came out at 0.7 to 1.4 times their measured conductivities, but Cr₂O₃ at 3.4 times.", "The strongest bonds set the cubic forces' share, which says little of a loosely held atom.", "The carriers' medians are weighted by the heat that each mode carries, and that of the free path needn't be the product of the other two. These medians follow whichever modes still carry the heat, so more scattering can raise them.", "Branches are counted from the lowest at each wavevector.", "The phonons' mesh has 210 wavevectors, and a listed mode's share of the heat is that of all its equivalent wavevectors together. The modes nearest Γ also stand for the longer waves that the mesh misses, so their shares, and those of the lowest frequencies, depend on the mesh.", "Tunnelling between branches is in the conductivity, and is left out of the shares of the heat and of the medians.", "An element's sites are numbered in the order in which the structure lists them.", "The heat capacity and the diffusivity too are the vibrations' alone.", "Wavevectors q are in the reciprocal axes of the conventional cell.", "The values leave out spin–orbit coupling.", "The remaining notes are on the crystal's structure and ground state.", "The gap in r²SCAN is typically 20 to 30% too narrow, by our tests.", "r²SCAN can choose the wrong magnetic order, or give one to a crystal that really has none."], "caution": "The crystal's structure or ground state is in some doubt; see the notes after the results.", "values": {"conductivity_W_per_m_K": 4.6, "conductivity_by_axis_W_per_m_K": {"a": 4.2, "b": 5.2, "c": 4.3}, "principal_conductivities_W_per_m_K": [3.7, 4.8, 5.2], "isotopically_pure_conductivity_W_per_m_K": 4.6, "conductivity_in_100_nm_grains_W_per_m_K": 3.4, "conductivity_by_axis_within_one_100_nm_grain_W_per_m_K": {"a": 3.0, "b": 4.3, "c": 3.1}, "frequency_below_which_heat_is_carried_in_100_nm_grains_cm-1": {"50%": 78, "90%": 338}, "percent_of_heat_by_the_lowest_three_branches_in_100_nm_grains": 47, "lattice_thermal_diffusivity_mm2_per_s": 1.7, "isochoric_heat_capacity_MJ_per_m3_K": 2.67, "heat_carriers": {"median_free_path_nm": 27, "median_speed_km_per_s": 2.8, "median_lifetime_ps": 8.6, "percent_of_heat_capacity_that_carries_half_the_heat": 0.68}, "frequency_below_which_heat_is_carried_cm-1": {"50%": 63, "90%": 237}, "percent_of_heat_by_frequency_cm-1": {"0 to 50": 36, "50 to 100": 34, "100 to 150": 13, "150 to 200": 5, "200 to 250": 2, "250 to 300": 1, "300 to 350": 1, "350 to 400": 1, "400 to 450": 1, "over 450": 5}, "percent_of_heat_by_branch": {"1": 19, "2": 26, "3": 15, "4": 4, "5": 2, "6": 2, "7 to 78": 31}, "modes_that_carry_the_most_heat": [{"branch": 2, "at": "q = (1/3, 0, 0)", "equivalent_wavevectors": 2, "frequency_cm-1": 31, "speed_km_per_s": 3.4, "lifetime_ps": 66, "percent_of_heat": 5.3}, {"branch": 3, "at": "q = (0, 0, 1/7)", "equivalent_wavevectors": 2, "frequency_cm-1": 46, "speed_km_per_s": 6.2, "lifetime_ps": 21, "percent_of_heat": 4.1}, {"branch": 2, "at": "q = (0, 0, 1/7)", "equivalent_wavevectors": 2, "frequency_cm-1": 25, "speed_km_per_s": 3.5, "lifetime_ps": 65, "percent_of_heat": 4.1}, {"branch": 2, "at": "q = (0, 1/5, 0)", "equivalent_wavevectors": 2, "frequency_cm-1": 27, "speed_km_per_s": 2.8, "lifetime_ps": 59, "percent_of_heat": 3.2}, {"branch": 1, "at": "q = (1/3, 1/5, 0)", "equivalent_wavevectors": 4, "frequency_cm-1": 40, "speed_km_per_s": 3.1, "lifetime_ps": 30, "percent_of_heat": 3.1}, {"branch": 3, "at": "q = (0, 1/5, 1/7)", "equivalent_wavevectors": 4, "frequency_cm-1": 68, "speed_km_per_s": 5.3, "lifetime_ps": 9.8, "percent_of_heat": 2.9}, {"branch": 1, "at": "q = (0, 0, 1/7)", "equivalent_wavevectors": 2, "frequency_cm-1": 22, "speed_km_per_s": 2.9, "lifetime_ps": 58, "percent_of_heat": 2.6}, {"branch": 3, "at": "q = (0, 1/5, 0)", "equivalent_wavevectors": 2, "frequency_cm-1": 58, "speed_km_per_s": 5.9, "lifetime_ps": 10, "percent_of_heat": 2.4}], "heat_capacity_weighted_anharmonic_linewidth_percent_of_frequency": 2.6, "cubic_forces_at_classical_thermal_displacements_percent_of_harmonic": 12, "four_phonon_percent_of_heat_carrying_phonons_scattering": 5, "tunnelling_percent_of_conductivity": 16}, "structure": {"cell": {"a": 12.458, "b": 7.551, "c": 6.496, "beta": 94.52}, "sites": [["Gd", "4i", 0.2324, 0, 0.5532], ["Ta", "4e", 0.25, 0.25, 0], ["Ta", "8j", 0.034, 0.2478, 0.2634], ["O", "4i", 0.0417, 0, 0.211], ["O", "4i", 0.2274, 0, 0.9182], ["O", "4i", 0.4265, 0, 0.689], ["O", "8j", 0.0901, 0.214, 0.5697], ["O", "8j", 0.0917, 0.2895, 0.953], ["O", "8j", 0.2086, 0.2129, 0.2823]], "relaxed_in": "r²SCAN", "starting_structure": "a calculated one from the Alexandria database"}, "ground_state": {"method": "r²SCAN", "program": "dft", "energy_above_hull_meV_per_atom": 14, "magnetic_order": "antiferromagnetic"}, "notes_on_the_results": {"notes": ["The direction of the lowest principal value lies 38° from the normal to b and c.", "The conductivity would be 4% higher without four-phonon scattering, and unchanged in the relaxation-time approximation.", "Our own correction for the longest sound waves, which phono3py's mesh samples poorly, gives 15% of the conductivity.", "The grains' walls are taken to scatter every phonon. The conductivity in grains includes 0.73 W/(m K) of tunnelling, which was calculated again with the walls' scattering added to the modes' widths. The values by axis within one grain include tunnelling.", "Tunnelling isn't calculated again for the mean values without four-phonon scattering and with one isotope of each element, but is held at 0.73 W/(m K).", "By the fitted force constants, the lowest optical mode at Γ is 60 cm⁻¹, moving the atoms mostly along b, with 96% of its kinetic energy on Ta (71% on Ta1 and 25% on Ta2); and the lowest mode of the waves that double the cell, at the zone-boundary point q = (1, 0, 0), is 41 cm⁻¹, moving the atoms mostly along b, with 84% of its kinetic energy on Ta (82% on Ta1) and 12% on Gd. A mode can be low because its atoms are heavy, so these shares needn't show which atom is held most loosely.", "A separate calculation of its harmonic spectrum, by frozen waves, found no imaginary mode at its own wavevectors.", "The remaining notes are on the crystal's structure and ground state.", "The crystal lies 14 meV per atom above another structure of this formula, one from the Materials Project in space group P2_1/m."]}, "run_times": {"this_property": ["Drawing of randomly displaced supercells: 4 s on 4 vCPUs (AMD EPYC).", "r²SCAN single point, 74 runs (spin-polarised): from 15 s (78 atoms, 2 k-points) to 1.8 min (130 atoms, 2×2×2 k-mesh) on 16 vCPUs (AMD EPYC), summing to 52 min.", "PBEsol single point (26 atoms, 30 k-points, spin-polarised): 32 s on 4 vCPUs (AMD EPYC).", "PBEsol single point (26 atoms, 126 k-points, spin-polarised): 32 s on 16 vCPUs (AMD EPYC).", "PBEsol relaxation (26 atoms, 30 k-points, spin-polarised, 6 steps): 20 s on 16 vCPUs (AMD EPYC).", "PBEsol single point with band energies, 4 runs (26 atoms, 126 k-points, spin-polarised): from 35 s (bands at 15 k-points) to 48 s (bands at 77 k-points) on 16 vCPUs (AMD EPYC), summing to 2.8 min.", "PBEsol DFPT permittivity and Born charges with their ground state (26 atoms, 50 k-points, further k-points of its own for the field's response, spin-polarised): 2.0 min on 16 vCPUs (AMD EPYC).", "phono3py and FourPhonon, phonon Boltzmann transport with three-phonon scattering and randomly sampled four-phonon processes, after a fit of force constants to given forces (26 atoms, 210 three-phonon q-points): 7.1 min on 16 vCPUs (AMD EPYC).", "Together these used 17 vCPU-hours."]}}